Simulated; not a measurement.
{"formula": "LiIO3", "space_group": "P6_3", "property": "band gap", "method": {"name": "HSE06, without phonons or spin–orbit coupling, but for the values that name the coupling", "program": "dft"}, "notes": ["HSE06's band edges were sought on its k-mesh, at points where the ground state's bands lie at or near their edges, and where its own levels pointed to a narrower gap. So a place that symmetry doesn't fix is usually taken from those bands, and is only rough.", "The change that spin–orbit coupling makes to the gap is from HSE06 made self-consistent with it.", "Coordinates of k are in the reciprocal axes of the conventional cell."], "values": {"band_gap_eV": 5.25, "gap_type": "indirect", "valence_top_at": "near k = (0, 0, 0.25)", "conduction_bottom_at": "K", "least_direct_gap_eV": 5.33, "least_direct_gap_at": "near k = (0.33, 0.33, 0.06)", "band_gap_with_spin_orbit_eV": 5.19, "gap_type_with_spin_orbit": "indirect, but nearly direct", "least_direct_gap_with_spin_orbit_eV": 5.21}, "measured": ["The measured band gap is 4.43 eV, an indirect gap, at room temperature, taken here to be of the form with space group P6_3 (quoted by Van Troeye et al., Optical Materials, 2014).", "A measured gap includes the effects of vibrations and of spin–orbit coupling, which usually narrow it, and an optical one is lower again by the exciton's binding. Where the gap is indirect, a value that isn't said to be direct or indirect may be the lowest direct gap.", "Measured: band gap 4.37 eV (298 K)."], "structure": {"cell": {"a": 5.477, "c": 5.142}, "sites": [["Li", "2a", 0, 0, 0], ["I", "2b", "1/3", "2/3", 0.0716], ["O", "6c", 0.0956, 0.7551, 0.2376]], "relaxed_in": "r²SCAN", "starting_structure": "a measured one from the Crystallography Open Database"}, "ground_state": {"method": "r²SCAN", "program": "dft", "energy_above_hull_meV_per_atom": 0, "band_gap_eV": 4.26, "band_gap_with_spin_orbit_eV": 4.19, "magnetic_order": "none"}, "notes_on_the_results": {"on_the_method": {"known_error": "In our tests on crystals other than halides to which it gave 4 to 6 eV, HSE06 missed 14 measured band gaps by 0.4 eV on average, nearly always too narrow, and 28 edges of absorption by as much, either way."}}, "run_times": {"this_property": ["HSE06 single point with band energies, 2 runs (10 atoms): 14 s (36 k-points, bands at 3 k-points) and 21 s (4×4×4 k-mesh, bands at 6 k-points) on 16 vCPUs (AMD EPYC).", "HSE06+SOC single point with band energies (10 atoms, 36 k-points, bands at 3 k-points): 60 s on 16 vCPUs (AMD EPYC).", "Together these used 25 vCPU-minutes."]}}